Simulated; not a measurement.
{"formula": "Sr3In11", "space_group": "Immm", "property": "Raman spectrum", "method": {"name": "harmonic modes at Γ, from force constants by perturbation theory in r²SCAN", "program": "The DFT code, with our own scripts for the modes and their symmetries", "known_error": "In our tests on 8 metals, half of 23 measured Raman lines were met within 2.1%, but three were 13 to 15% off."}, "notes": ["The lines' areas aren't calculated.", "The k-points can move a metal's low modes far: in our tests a denser mesh raised one by half in one metal, and made a large imaginary one real in another."], "caution": "Some of these results are doubtful; see the notes after them.", "structure": {"cell": {"a": 4.894, "b": 11.352, "c": 14.349}, "sites": [["Sr", "2a", 0, 0, 0], ["Sr", "4i", 0, 0, 0.3138], ["In", "2d", 0.5, 0, 0.5], ["In", "4h", 0, 0.2, 0.5], ["In", "8l", 0, 0.2755, 0.1476], ["In", "8l", 0, 0.374, 0.341]], "relaxed_in": "r²SCAN", "starting_structure": "a calculated one from the Materials Project"}, "values": {"lines_allowed_by_symmetry": 18, "strongest_line_cm-1": null, "strongest_line_percent_of_area": null, "strongest_line_efficiency_1e-9_per_cm_per_sr": null, "total_efficiency_1e-9_per_cm_per_sr": null, "lines": [{"frequency_cm-1": 38, "symmetry": "B1g", "kinetic_energy_and_motion": "In 100%"}, {"frequency_cm-1": 39, "symmetry": "B3g", "kinetic_energy_and_motion": "In 92%"}, {"frequency_cm-1": 45, "symmetry": "Ag", "kinetic_energy_and_motion": "In 87%"}, {"frequency_cm-1": 48, "symmetry": "B3g", "kinetic_energy_and_motion": "In 94%"}, {"frequency_cm-1": 53, "symmetry": "B2g", "kinetic_energy_and_motion": "In 99%"}, {"frequency_cm-1": 62, "symmetry": "B1g", "kinetic_energy_and_motion": "In 100%"}, {"frequency_cm-1": 66, "symmetry": "Ag", "kinetic_energy_and_motion": "In 84%, Sr 16%"}, {"frequency_cm-1": 68, "symmetry": "B3g", "kinetic_energy_and_motion": "In 62%, Sr 38%"}, {"frequency_cm-1": 81, "symmetry": "Ag", "kinetic_energy_and_motion": "In 100%"}, {"frequency_cm-1": 84, "symmetry": "B2g", "kinetic_energy_and_motion": "Sr 88%"}, {"frequency_cm-1": 104, "symmetry": "B3g", "kinetic_energy_and_motion": "In 77%, Sr 23%"}, {"frequency_cm-1": 105, "symmetry": "Ag", "kinetic_energy_and_motion": "Sr 67%, In 33%"}, {"frequency_cm-1": 115, "symmetry": "B3g", "kinetic_energy_and_motion": "In 74%, Sr 26%"}, {"frequency_cm-1": 121, "symmetry": "Ag", "kinetic_energy_and_motion": "In 97%"}, {"frequency_cm-1": 133, "symmetry": "B1g", "kinetic_energy_and_motion": "In 100%"}, {"frequency_cm-1": 134, "symmetry": "B3g", "kinetic_energy_and_motion": "In 100%"}, {"frequency_cm-1": 136, "symmetry": "B2g", "kinetic_energy_and_motion": "In 89%"}, {"frequency_cm-1": 153, "symmetry": "Ag", "kinetic_energy_and_motion": "In 100%"}], "optical_modes_by_where_symmetry_allows_them": {"Raman": "6Ag + 3B1g + 3B2g + 6B3g", "infrared": "7B1u + 7B2u + 5B3u", "neither Raman nor infrared": "2Au"}}, "ground_state": {"method": "r²SCAN", "program": "dft", "energy_above_hull_meV_per_atom": 7, "magnetic_order": "none"}, "notes_on_the_results": {"notes": ["In r²SCAN the crystal has no gap, so any laser would be in resonance.", "A separate calculation of its harmonic spectrum, by frozen waves, found no imaginary mode at its own wavevectors."]}, "run_times": {"this_property": ["r²SCAN DFPT Γ-point phonons with their ground state (14 atoms, 288 k-points): 48 min on 16 vCPUs (AMD EPYC)."]}}